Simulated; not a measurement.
{"formula": "Y3Au4Si4", "space_group": "Immm", "property": "Bader charges", "method": {"name": "r²SCAN, with Bader's analysis of the density", "program": "our DFT code", "known_error": "In our tests on over 100 crystals, our DFT code's and VASP's mean charges of an element differed by 0.01 e in the median, and by about 0.3 e at most, in perchlorates, where our DFT code's match a calculation with all the electrons."}, "notes": ["Sites are numbered by element in the order of the structure's list, and are given only where an element's atoms differ by 0.05 e or more.", "A Bader charge is not an oxidation state: in a salt it's usually smaller, and in an alloy it also counts how the atoms share the space.", "Our own script averages the atoms' charges, and gives any maximum of the density on a bond between two like atoms of a non-metal or metalloid to those atoms.", "Electrons between the atoms, as in an electride, count as an atom's unless the density has a maximum there.", "The values leave out spin–orbit coupling."], "values": {"mean_charges_e": {"Y": 1.8, "Au": -1.39, "Si": 0.04}, "charges_of_unlike_sites_e": {"Au1": -0.94, "Au2": -1.84, "Si1": -0.22, "Si2": 0.3}, "mean_basin_volumes_Å3": {"Y": 15.7, "Au": 25.0, "Si": 17.4}}, "structure": {"cell": {"a": 4.135, "b": 4.212, "c": 24.839}, "sites": [["Y", "2a", 0, 0, 0], ["Y", "4j", 0.5, 0, 0.3529], ["Au", "4i", 0, 0, 0.2523], ["Au", "4j", 0.5, 0, 0.094], ["Si", "4i", 0, 0, 0.4529], ["Si", "4j", 0.5, 0, 0.1903]], "relaxed_in": "r²SCAN", "starting_structure": "a calculated one from the Open Quantum Materials Database"}, "ground_state": {"method": "r²SCAN", "program": "our DFT code", "energy_above_hull_meV_per_atom": 0, "magnetic_order": "none"}, "run_times": {"this_property": ["Our DFT code, r²SCAN single point with Bader charges (11 atoms, 400 k-points): 37 s on 4 vCPUs (AMD EPYC)."]}}